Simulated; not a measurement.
{"material": "amorphous In₅₀Hf₂₆Zr₂₄ oxide", "nominal_atomic_percent": {"Hf": 9.45, "In": 18.18, "O": 63.64, "Zr": 8.73}, "how_its_cells_were_made": "The learned potential PET-MAD-S 1.6 cooled 6 melts of about 99 atoms (starting temperature 4100 to 4500 K) at 91 to 99 K/ps, with its pressure corrected to DFT's, to 45% of their starting temperature, and then to 300 K in a few ps. VASP, in r²SCAN+rVV10 without spin, then relaxed each glass's atoms and volume at 0 K. Springs kept the hot anions from pairing. So fast a quench leaves more disorder than a real glass has, and the composition may really crystallise or unmix.", "cell": "Number 1 of 6. One cell's values scatter about the glass's.", "atoms_in_the_cell": {"Hf": 9, "In": 18, "O": 63, "Zr": 9}, "structure": {"method": "A learned potential's quench, last relaxed in r²SCAN+rVV10 by our DFT code.", "cubic_cell_side_angstrom": 10.795, "positions_angstrom": {"Hf": [[8.22, 6.84, 10.27], [3.16, 3.87, 2.3], [10.09, 3.93, 5.84], [1.53, 1.45, 4.68], [6.88, 4.26, 6.58], [0.85, 6.89, 8.42], [8.49, 1.34, 4.39], [0.8, 1.52, 8.01], [10.34, 1.73, 1.85]], "In": [[4.9, 1.97, 4.39], [6.21, 9.25, 7.22], [0.02, 5.84, 2.26], [5.19, 9.03, 0.59], [10.42, 9.36, 3.96], [2.41, 8.71, 2.64], [8.27, 9.26, 1.73], [10.25, 4.13, 9.74], [7.72, 6.93, 4.7], [5.68, 9.65, 3.7], [3.16, 3.7, 6.36], [2.87, 6.54, 0.15], [2.93, 0.68, 1.25], [4.96, 1.16, 8.53], [4.46, 6.63, 4.87], [6.25, 1.67, 1.17], [8.26, 1.57, 8.57], [2.97, 9.31, 9.1]], "O": [[1.34, 0.23, 6.51], [1.9, 5.37, 1.76], [9.45, 0.06, 2.76], [6.99, 7.93, 8.83], [2.86, 5.64, 5.84], [9.87, 0.31, 8.23], [1.13, 2.85, 6.33], [6.54, 10.44, 1.68], [10.36, 2.37, 4.33], [10.03, 6.19, 9.44], [9.76, 3.04, 7.89], [2.8, 7.92, 4.61], [9.46, 10.76, 5.43], [6.37, 3.93, 1.25], [7.22, 5.23, 8.33], [4.0, 7.52, 1.6], [10.3, 3.72, 1.31], [8.34, 4.58, 10.46], [2.02, 5.44, 9.36], [4.43, 5.19, 3.23], [6.58, 2.78, 8.0], [4.93, 8.99, 5.58], [4.57, 2.11, 2.35], [4.31, 7.75, 9.63], [2.24, 8.14, 7.32], [6.79, 0.13, 8.2], [1.47, 9.88, 1.14], [6.84, 7.82, 1.03], [1.37, 1.49, 2.62], [7.91, 8.5, 6.27], [2.8, 3.09, 4.22], [6.55, 0.65, 4.41], [1.58, 0.09, 9.25], [10.73, 8.22, 5.78], [4.63, 4.67, 8.69], [4.02, 10.04, 2.48], [0.35, 5.62, 6.85], [8.19, 2.81, 5.71], [6.24, 5.96, 10.48], [9.06, 6.25, 1.35], [1.54, 10.15, 4.18], [8.49, 5.3, 5.76], [7.31, 5.43, 3.11], [4.93, 2.41, 10.21], [3.49, 0.74, 5.18], [8.62, 8.4, 3.56], [5.84, 6.21, 6.39], [5.91, 7.53, 3.59], [3.21, 2.36, 8.01], [0.67, 7.6, 3.17], [10.52, 8.6, 8.52], [7.6, 2.13, 10.46], [4.16, 10.2, 7.63], [1.55, 8.0, 10.14], [2.59, 2.67, 0.71], [0.08, 5.15, 4.29], [9.25, 8.69, 0.03], [4.17, 10.57, 10.46], [1.11, 2.97, 9.41], [8.29, 2.33, 2.54], [4.08, 4.82, 0.6], [5.19, 3.52, 5.7], [10.25, 0.81, 0.17]], "Zr": [[8.27, 4.27, 1.75], [3.08, 3.59, 9.77], [9.57, 9.41, 6.95], [0.14, 9.79, 10.31], [6.4, 3.91, 9.86], [5.54, 6.49, 8.51], [5.68, 6.02, 1.84], [1.15, 6.63, 5.22], [2.86, 9.64, 5.92]]}}, "density": {"method": "The volume that VASP's r²SCAN+rVV10 gave after the learned potential's quench.", "known_error": "It was 4% from the measured density (root mean square) in 45 oxide glasses and dense films.", "g_per_cm3": 7.26}, "thermal_conductivity": {"method": "Calculated by the harmonic theory of Allen and Feldman, in r²SCAN+rVV10 without spin, by our plane-wave PAW DFT code. That relaxed the cell's atoms again at its volume, to 0.003 eV/Å, and found its force constants by perturbation theory, at 500 eV and Γ. They were interpolated to 4×4×4 wavevectors, with the long-ranged forces of the Born charges. A mode's diffusivity sums its couplings to the others by the heat flux, and we gave that sum's delta function a Gaussian's standard deviation of 1.1 meV, which is four spacings of the lower half of the modes. The modes have Bose–Einstein statistics, and the structure is frozen at every temperature. Anharmonicity, the long free paths of sound waves, any electrons' heat and a film's interfaces are left out.", "known_error": "It usually reads low, and it failed its check on films. For about 55 bulk oxide glasses at room temperature, it gave a median 0.8 of the measured value, and 0.65 to 1.1 for eight in ten. About a quarter of those were measured as diffusivities, which we multiplied by our own heat capacities. For 19 oxide and nitride films the median was 0.8 too, but that range was 0.5 to 1.6, and it predicted the changes between one laboratory's films no better than assuming none. In–Zn and In–Ga–Zn oxides read 0.45 to 0.75, and no oxide of Hf or Zr could be checked. Other temperatures are nearly unchecked, and the cold values can be much lower still, as Si₃N₄'s was at 100 K.", "at_300_k_w_per_m_k": 0.883, "along_x_y_and_z_at_300_k_w_per_m_k": [0.912, 0.899, 0.837], "by_temperature_w_per_m_k": {"100 K": 0.447, "150 K": 0.615, "200 K": 0.737, "250 K": 0.823, "300 K": 0.883, "400 K": 0.957, "500 K": 0.997, "600 K": 1.02}}, "dielectric_response": {"method": "Perturbation theory in r²SCAN+rVV10 by our DFT code, on a shifted 2×2×2 mesh, with the ions' part from the harmonic modes at Γ. One soft mode can dominate that part in a cell.", "known_error": "These weren't themselves checked against measurements. In 356 oxide cells both constants were a median 2% above those of a method in VASP, whose static constant erred by about 25% against measured oxides. That one was 1.6 to 1.8 times too high for five of nine films with much La or Zr, and only 0.4 to 0.6 of the four highest measured constants, those of Nb₂O₅, SrTa₂O₆, LaLuO₃ and a bismuth borate.", "electronic_dielectric_constant": 4.52, "static_dielectric_constant": 19.4, "mean_born_charges_e": {"Hf": 5.11, "In": 3.35, "O": -2.4, "Zr": 4.96}}, "run_times": ["r²SCAN+rVV10 relaxation, perturbation theory with a field and Allen–Feldman sums in our DFT code (99 atoms): 705 s on 16 vCPUs (AMD EPYC)."]}